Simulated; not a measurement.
{"material": "amorphous SiO₂/largely crystalline HfO₂ with an oxide layer of 75% Sc and 25% In", "family": "dipole layers between amorphous silica and largely crystalline hafnia", "design": {"dopant": "Sc", "codopant": "In", "share": 25}, "added_cations_1e14_per_cm2": {"In": 1.81, "Sc": 5.44}, "method": "Learned potentials made this structure. NEP89 quenched the two films, and PET-MAD relaxed them, and then, with every mass set to 25 u, melted the middle of the stack at 5000 K, held it at 3200 K for 4.5 ps, cooled it to 1400 K in 9 ps and then to 100 K, and relaxed it. r²SCAN at 500 eV (PAW, Γ point, dipole correction) then relaxed it for up to 12 steps, towards 0.12 eV/Å. Atoms tagged 0 stayed where the potentials put them, and those tagged 2 moved as one body. The undoped stacks' and crystalline oxides' values were calculated beforehand in the DFT code, with the same PAW files. A threshold shift is the vacuum step of a blank, which is the same stack with a layer of HfO₂, less this stack's.", "check_against_measurements": "This method missed its check: for six elements, differences between mean shifts were 0.32 V off, where 0.25 was allowed and predicting no change gives 0.44. That supports a large change's direction, and not its size. The other quantities are unchecked. No measured shift was compared for In. Measured with Sc alone, in other stacks: −0.05 V for a whole film of its oxide, with fixed charge taken out (Adachi et al., ECS Transactions 11(4), 157, 2007).", "limits": "There is no silicon channel, gate metal or fixed charge, and the layer was put at the interface by hand. The potentials have no explicit long-range electrostatics. PET-MAD's energies favour large dipoles more than r²SCAN's do, so it probably exaggerates differences between layers. The slab's free faces can set its gap. The melt's height is fixed by an assumed volume for each oxide, which the added thickness mostly repeats.", "note": "This is one small glass. Its step scatters from glass to glass by 0.6 to 1.2 V, depending on the layer, so only the mean of many is a prediction. A state's shares are as the DFT code divides it among the atoms, and another division would give other shares.", "zero_of_the_shifts": "The blank only adds HfO₂ to HfO₂, which should shift nothing, yet its vacuum step lies 0.26 ± 0.05 V from that of the stack with no layer, for an unknown cause. So the zero of these shifts is unsure by about that much, and those from the blank were mostly more negative than the measured ones. This layer's mean shift is negative from the blank and positive from the stack with no layer, so the calculation doesn't show which way it moves a threshold.", "threshold_shift_of_all_cells_V": {"mean": -0.006, "standard_error": 0.071, "cells": 124, "mean_from_the_stack_with_no_layer": 0.261}, "r2SCAN": {"vacuum_step_hafnia_less_silica_eV": -0.832, "slab_gap_eV": 4.025, "highest_filled_state_shares": {"Si": 0.0, "O": 0.96, "Hf": 0.04, "In": 0.0, "Sc": 0.0}, "lowest_empty_state_shares": {"Si": 0.03, "O": 0.48, "Hf": 0.18, "In": 0.25, "Sc": 0.06}, "threshold_shift_V": 0.211, "largest_force_left_eV_per_angstrom": 0.105, "dopants": {"In": {"effective_coordination_number": 5.8, "oxygen_bond_angstrom": 2.203, "share_of_its_oxygens_on_Si": 0.42, "share_of_its_oxygens_on_Hf": 0.67}, "Sc": {"effective_coordination_number": 5.38, "oxygen_bond_angstrom": 2.108, "share_of_its_oxygens_on_Si": 0.42, "share_of_its_oxygens_on_Hf": 0.62}}, "Si_O_Si_bridges": 42, "oxygens_on_one_Si": 12, "O_O_bonds": 0}, "structure_from_the_learned_potentials": {"cell_angstrom": [10.5, 10.5, 29.0], "elements": "Si O O Si Si O O O O Si O O O Si O Si O Si O O O O Si O Si Si Si Si O O Si O O O Si Si Si Si O O O O Si O O O Si O O O O O O O O Si O O O O O O O O O Si O Si O Si O Si O O O Hf O O Hf O Hf Hf Hf O O Hf Hf O Hf O O O Hf O Hf O O O O O Hf Hf O O Hf O Hf O O O O O O Hf Hf O O Hf O O O O O Hf O Hf O O O Hf O Hf O O O Hf Hf O O Hf O O O O O O O O In O O In Sc O Sc Sc O O O Sc O Sc Sc O", "tags": "01111010111010101101110001110011001101001000010100111111110111100010000121221121212121122221121111212221221111211112212212112222221221121211212111111111111111111111", "positions_angstrom": [[6.169, 8.598, 8.656], [0.575, 1.042, 12.132], [9.858, 3.157, 9.857], [9.533, 0.464, 11.808], [8.461, 3.062, 16.116], [3.147, 6.063, 6.897], [2.996, 7.281, 13.769], [7.966, 6.501, 6.153], [5.577, 8.004, 10.067], [9.772, 9.054, 14.023], [4.599, 1.772, 15.299], [3.481, 0.656, 8.316], [6.695, 3.373, 12.762], [1.668, 5.991, 7.587], [5.901, 8.088, 12.77], [1.436, 3.488, 6.288], [2.493, 9.664, 12.368], [2.134, 0.702, 12.696], [7.749, 8.847, 8.847], [7.522, 2.434, 14.932], [5.017, 1.17, 10.333], [1.722, 7.284, 11.539], [9.06, 3.06, 6.633], [9.16, 4.525, 7.278], [2.323, 1.757, 8.504], [9.479, 4.26, 10.992], [6.401, 4.315, 11.495], [0.791, 6.889, 10.287], [2.502, 4.258, 5.274], [5.231, 5.897, 5.497], [8.762, 7.823, 9.611], [7.833, 4.438, 10.734], [0.892, 1.212, 9.026], [1.892, 6.64, 9.067], [6.346, 7.418, 11.404], [7.217, 2.018, 13.405], [6.396, 6.218, 6.641], [5.28, 0.426, 14.702], [6.425, 4.864, 7.578], [9.197, 1.808, 7.667], [9.849, 3.769, 12.471], [5.918, 7.503, 7.496], [6.14, 3.351, 7.001], [2.119, 2.193, 6.952], [5.834, 2.175, 8.07], [2.949, 2.767, 9.635], [3.899, 4.96, 5.924], [7.712, 2.622, 17.456], [10.445, 3.09, 5.693], [4.702, 3.563, 6.252], [7.061, 5.417, 17.584], [1.894, 1.063, 14.251], [7.917, 7.333, 10.922], [10.374, 5.59, 10.632], [5.919, 5.837, 11.852], [4.034, 2.387, 10.798], [5.007, 3.675, 10.918], [9.196, 0.648, 10.236], [7.493, 2.953, 6.118], [3.177, 1.794, 12.072], [8.751, 8.092, 14.812], [10.283, 8.187, 10.101], [9.405, 9.493, 12.466], [9.209, 6.753, 8.484], [0.376, 6.528, 6.666], [5.028, 0.92, 8.735], [8.59, 1.452, 12.714], [9.854, 1.72, 9.149], [5.696, 10.062, 8.235], [9.309, 6.097, 7.036], [1.32, 4.409, 7.647], [2.022, 8.17, 12.826], [7.582, 10.484, 21.908], [1.966, 8.754, 16.725], [2.328, 2.749, 23.673], [5.832, 4.12, 22.198], [4.288, 8.456, 18.47], [0.256, 6.372, 15.946], [4.084, 6.704, 23.301], [1.469, 6.984, 19.006], [2.332, 4.119, 22.2], [7.746, 8.392, 19.215], [9.331, 9.37, 22.201], [5.925, 9.53, 20.138], [5.835, 5.559, 23.724], [7.997, 1.016, 19.84], [0.5, 5.408, 19.671], [7.58, 7.958, 21.716], [0.584, 6.706, 23.301], [0.579, 7.958, 21.716], [9.332, 8.0, 23.674], [6.287, 6.882, 19.768], [4.161, 10.458, 19.456], [5.834, 0.309, 23.723], [0.608, 4.384, 16.181], [4.33, 7.161, 15.999], [7.492, 0.019, 18.209], [8.936, 6.725, 19.353], [2.329, 7.999, 23.676], [1.054, 0.348, 17.873], [2.331, 9.37, 22.202], [7.584, 6.705, 23.3], [4.077, 7.958, 21.717], [9.031, 9.685, 20.13], [0.582, 1.456, 23.298], [0.582, 10.483, 21.91], [0.938, 8.884, 18.493], [5.912, 4.124, 20.137], [4.25, 0.204, 17.451], [0.766, 8.345, 13.889], [0.578, 2.707, 21.714], [2.52, 5.203, 16.362], [9.254, 4.349, 20.153], [1.078, 2.165, 18.74], [7.528, 5.224, 19.493], [9.332, 0.308, 23.724], [4.075, 2.707, 21.715], [2.181, 7.058, 15.683], [0.584, 5.234, 21.911], [2.333, 0.308, 23.725], [2.395, 9.481, 20.025], [5.829, 2.75, 23.669], [2.183, 4.192, 20.051], [4.323, 7.042, 19.743], [2.335, 5.557, 23.726], [4.082, 1.456, 23.299], [9.329, 2.75, 23.67], [4.082, 5.234, 21.911], [5.83, 8.0, 23.672], [9.332, 4.121, 22.198], [2.935, 1.709, 19.435], [7.583, 1.457, 23.297], [4.081, 10.483, 21.911], [5.58, 1.629, 19.3], [7.081, 8.124, 17.204], [5.831, 9.371, 22.2], [4.186, 3.406, 19.329], [7.577, 2.71, 21.714], [9.706, 1.712, 19.413], [8.232, 6.598, 16.184], [9.333, 5.559, 23.724], [1.997, 2.539, 16.853], [7.583, 5.236, 21.908], [4.612, 4.758, 14.777], [9.581, 8.636, 17.744], [4.724, 3.36, 17.354], [6.688, 6.277, 15.12], [6.428, 10.475, 15.815], [2.456, 0.423, 16.221], [8.896, 4.636, 15.951], [4.186, 9.755, 14.887], [8.456, 9.869, 16.445], [5.166, 5.356, 16.703], [4.159, 5.449, 18.662], [0.125, 2.488, 13.804], [5.13, 8.88, 16.666], [9.781, 10.404, 14.924], [1.464, 3.758, 14.427], [9.967, 2.521, 15.77], [5.102, 6.61, 13.969], [6.097, 0.84, 13.348], [5.878, 1.647, 17.256], [3.334, 3.407, 15.391], [0.36, 4.108, 18.164]]}, "structure_after_r2SCAN": {"cell_angstrom": [10.5, 10.5, 29.0], "elements": "Si O O Si Si O O O O Si O O O Si O Si O Si O O O O Si O Si Si Si Si O O Si O O O Si Si Si Si O O O O Si O O O Si O O O O O O O O Si O O O O O O O O O Si O Si O Si O Si O O O Hf O O Hf O Hf Hf Hf O O Hf Hf O Hf O O O Hf O Hf O O O O O Hf Hf O O Hf O Hf O O O O O O Hf Hf O O Hf O O O O O Hf O Hf O O O Hf O Hf O O O Hf Hf O O Hf O O O O O O O O In O O In Sc O Sc Sc O O O Sc O Sc Sc O", "tags": "01111010111010101101110001110011001101001000010100111111110111100010000121221121212121122221121111212221221111211112212212112222221221121211212111111111111111111111", "positions_angstrom": [[6.169, 8.598, 8.656], [0.588, 1.277, 12.091], [9.857, 3.152, 9.892], [9.571, 0.649, 11.749], [8.576, 3.541, 15.98], [3.147, 6.063, 6.897], [3.062, 7.656, 13.804], [7.966, 6.501, 6.153], [5.573, 8.042, 10.057], [9.889, 9.479, 14.013], [4.703, 2.275, 15.264], [3.481, 0.656, 8.316], [6.694, 3.654, 12.792], [1.668, 5.991, 7.587], [6.012, 8.308, 12.701], [1.436, 3.488, 6.288], [2.493, 9.904, 12.282], [2.149, 0.945, 12.641], [7.749, 8.847, 8.847], [7.849, 2.685, 14.779], [5.017, 1.226, 10.322], [1.701, 7.447, 11.588], [9.06, 3.06, 6.633], [9.16, 4.525, 7.278], [2.323, 1.757, 8.504], [9.517, 4.31, 11.004], [6.43, 4.483, 11.452], [0.828, 6.948, 10.31], [2.502, 4.258, 5.274], [5.231, 5.897, 5.497], [8.791, 7.85, 9.595], [7.883, 4.544, 10.718], [0.892, 1.212, 9.026], [1.892, 6.64, 9.067], [6.394, 7.527, 11.381], [7.301, 2.279, 13.311], [6.396, 6.218, 6.641], [5.326, 0.884, 14.717], [6.425, 4.864, 7.578], [9.197, 1.808, 7.667], [9.863, 3.862, 12.503], [5.918, 7.503, 7.496], [6.14, 3.351, 7.001], [2.119, 2.193, 6.952], [5.834, 2.175, 8.07], [2.99, 2.822, 9.558], [3.899, 4.96, 5.924], [7.729, 3.234, 17.287], [10.445, 3.09, 5.693], [4.702, 3.563, 6.252], [7.372, 5.985, 17.635], [1.95, 1.335, 14.194], [7.966, 7.407, 10.927], [10.443, 5.627, 10.649], [5.924, 5.987, 11.787], [4.088, 2.502, 10.734], [5.092, 3.768, 10.825], [9.215, 0.622, 10.174], [7.493, 2.953, 6.118], [3.209, 2.011, 12.022], [8.832, 8.645, 14.876], [10.314, 8.224, 10.053], [9.514, 9.693, 12.434], [9.209, 6.753, 8.484], [0.376, 6.528, 6.666], [5.028, 0.92, 8.735], [8.499, 1.623, 12.454], [9.854, 1.72, 9.149], [5.696, 10.062, 8.235], [9.309, 6.097, 7.036], [1.32, 4.409, 7.647], [2.048, 8.426, 12.808], [7.866, 11.252, 21.876], [2.047, 9.304, 16.812], [2.612, 3.516, 23.642], [6.116, 4.888, 22.167], [4.524, 9.071, 18.597], [0.276, 6.891, 16.032], [4.368, 7.472, 23.269], [1.681, 7.649, 18.958], [2.615, 4.886, 22.169], [7.946, 9.089, 19.185], [9.615, 10.138, 22.169], [6.249, 10.31, 20.106], [6.118, 6.326, 23.693], [8.16, 1.673, 19.782], [0.809, 6.028, 19.614], [7.864, 8.726, 21.685], [0.868, 7.473, 23.269], [0.863, 8.725, 21.685], [9.615, 8.768, 23.642], [6.514, 7.564, 19.812], [4.357, 11.108, 19.468], [6.117, 1.076, 23.692], [0.685, 4.875, 16.114], [4.413, 7.675, 16.056], [7.724, 0.676, 18.14], [9.166, 7.45, 19.354], [2.612, 8.766, 23.644], [1.17, 0.905, 17.895], [2.615, 10.137, 22.171], [7.867, 7.473, 23.268], [4.36, 8.725, 21.686], [9.344, 10.363, 20.062], [0.866, 2.224, 23.267], [0.865, 11.251, 21.879], [0.964, 9.525, 18.624], [6.163, 4.831, 20.113], [4.38, 0.777, 17.472], [0.856, 8.7, 13.943], [0.862, 3.475, 21.683], [2.557, 5.714, 16.268], [9.547, 5.07, 20.128], [1.257, 2.721, 18.682], [7.808, 5.94, 19.547], [9.615, 1.076, 23.693], [4.359, 3.475, 21.683], [2.248, 7.611, 15.756], [0.867, 6.002, 21.88], [2.616, 1.075, 23.693], [2.589, 10.202, 20.021], [6.113, 3.518, 23.638], [2.534, 5.001, 20.058], [4.558, 7.592, 19.79], [2.618, 6.325, 23.694], [4.366, 2.224, 23.267], [9.613, 3.518, 23.638], [4.366, 6.001, 21.879], [6.113, 8.767, 23.641], [9.616, 4.889, 22.167], [3.12, 2.398, 19.436], [7.866, 2.224, 23.266], [4.365, 11.251, 21.879], [5.769, 2.298, 19.268], [7.205, 8.695, 17.238], [6.115, 10.139, 22.168], [4.434, 4.05, 19.329], [7.861, 3.477, 21.682], [9.843, 2.431, 19.368], [8.438, 7.111, 16.227], [9.617, 6.326, 23.693], [2.159, 3.003, 16.805], [7.866, 6.004, 21.877], [4.793, 5.26, 14.84], [9.699, 9.266, 17.665], [4.851, 3.934, 17.321], [6.802, 6.84, 15.233], [6.492, 10.972, 15.826], [2.578, 0.88, 16.215], [8.984, 5.107, 15.718], [4.229, 10.227, 14.947], [8.552, 10.439, 16.347], [5.446, 5.895, 16.714], [4.446, 6.081, 18.585], [0.244, 2.708, 13.908], [5.252, 9.376, 16.736], [9.893, 10.93, 14.756], [1.542, 4.098, 14.422], [10.11, 2.974, 15.9], [5.179, 7.083, 14.067], [6.126, 1.155, 13.338], [5.974, 2.21, 17.206], [3.462, 3.944, 15.423], [0.653, 4.687, 18.134]]}, "run_times": ["melt and quench of 2 cells with the learned potential PET-MAD, 64 runs (164 atoms): 2,433 to 5,319 s each on 4 vCPUs (AMD EPYC, Intel Xeon).", "r²SCAN relaxation, 126 runs (164 atoms): 102 to 1,076 s each on 16 vCPUs (AMD EPYC, Intel Xeon).", "HSE06 single point, 4 runs (164 atoms): 652 to 1,494 s each on 16 vCPUs (AMD EPYC, Intel Xeon)."]}